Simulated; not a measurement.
{"formula": "Na4GaBr5", "space_group": "C2/m", "property": "relaxed structure and formation energy", "method": {"name": "r²SCAN+rVV10", "program": "dft"}, "notes": ["A learned potential took the relaxation's first steps, and DFT finished it. No distortion of lower symmetry was looked for, except any that an order of spins or orbitals brings, so the crystal may be unstable against one.", "The hull is built from a list of measured and predicted phases of these elements, in the same method. Most of those were relaxed by a learned potential and then loosely by DFT, which in a few left the potential's cell as it was.", "A label such as Na1 counts that element's sites, in the structure's order.", "The formation energy is relative to bcc Na, α-Ga and solid Br₂.", "Our list of phases has no other structure of this formula, so none was compared.", "The gap of a halide in r²SCAN+rVV10 is typically 25 to 35% too narrow, by our tests."], "structure": {"cell": {"a": 14.045, "b": 4.202, "c": 10.39, "beta": 119.69}, "sites": [["Na", "4i", 0.2033, 0, 0.7958], ["Na", "4i", 0.4039, 0, 0.6022], ["Ga", "2a", 0, 0, 0], ["Br", "2c", 0, 0, 0.5], ["Br", "4i", 0.2032, 0, 0.3095], ["Br", "4i", 0.3929, 0, 0.1064]], "relaxed_in": "r²SCAN+rVV10", "before_relaxation": {"source": "a calculated one from the Alexandria database", "space_group": "C2/m", "cell": {"a": 14.32, "b": 4.297, "c": 10.588, "beta": 119.6}, "sites": [["Na", "4i", 0.2022, 0, 0.7963], ["Na", "4i", 0.4029, 0, 0.6013], ["Ga", "2a", 0, 0, 0], ["Br", "2c", 0, 0, 0.5], ["Br", "4i", 0.2031, 0, 0.308], ["Br", "4i", 0.3943, 0, 0.1058]]}}, "values": {"formation_energy_eV_per_atom": -1.525, "energy_above_hull_meV_per_atom": 50, "cohesive_energy_eV_per_atom": 3.02, "band_gap_eV": 3.77, "gap_is_direct": false, "least_direct_gap_eV": 3.97, "density_g_per_cm3": 3.5, "volume_Å3_per_atom": 26.64, "magnetic_order": "none", "dimensions_of_bonding": 3, "is_polar": false, "nearest_neighbours_Å": {"Na–Br": 2.94, "Ga–Br": 3.07}, "neighbours": {"Na1": "6 Br at 2.94 to 3.00 Å [NaBr₆ octahedron, angles 87 to 94°]", "Na2": "6 Br (1 at 2.95, 3 at 2.96 and 2 at 2.98 Å) [NaBr₆ octahedron, angles 87 to 94°]", "Ga": "6 Br (2 at 3.07 and 4 at 3.09 Å) [GaBr₆ octahedron, angles 86 to 94°]", "Br1": "6 Na (4 at 2.96 and 2 at 2.98 Å)", "Br2": "5 Na (1 at 2.95, 2 at 2.96 and 2 at 2.98 Å) and 1 Ga at 3.07 Å", "Br3": "4 Na (2 at 2.94, 1 at 2.96 and 1 at 3.00 Å) and 2 Ga at 3.09 Å"}, "lowest_mixture_of_other_formulas": [{"formula": "NaBr", "space_group": "Fm-3m", "share_of_atoms": 0.7, "formation_energy_eV_per_atom": -1.8, "structure_is_from": "the Materials Project"}, {"formula": "NaGaBr3", "space_group": "P2_1/m", "share_of_atoms": 0.25, "formation_energy_eV_per_atom": -1.26, "structure_is_by_analogy": true}, {"formula": "Ga", "share_of_atoms": 0.05}], "energy_above_that_mixture_meV_per_atom": 50}, "notes_on_the_results": {"notes": ["Through its 6 Br, Na1 shares edges with 9 Na and 3 Ga, and corners with 4 Na (Na–Br–Na 174 to 180°) and 2 Ga. Through its 6 Br, Na2 shares edges with 10 Na and 2 Ga, and corners with 5 Na (Na–Br–Na 174 to 180°) and 1 Ga. Through its 6 Br, Ga shares edges with 10 Na and 2 Ga, and corners with 6 Na.", "No moments survive from a start with parallel spins.", "The band gap is indirect, from a point near k = (0.02, 0.19, 0.49) to the zone-boundary point k = (1, 0, −0.5). The least direct gap lies at the zone-boundary point k = (1, 0, −0.5). Here k is in the reciprocal axes of the conventional cell."], "on_the_method": {"known_error": "On compounds with a large volume per atom in our tests, it missed measured formation enthalpies by 0.06 eV per atom and volumes by 1.7% on average. Its competing phases and elements may have used any of our builds. Put on one zero, their energies agreed within 0.13 meV per atom in nine of ten, but about one magnetic run in fifty ended in another state."}}, "run_times": {"relaxation_and_ground_state": ["The learned potential PET-MAD, first guess at the structure, which DFT may not use (10 atoms): 13 s on 4 vCPUs (Intel Xeon).", "r²SCAN+rVV10 single point (10 atoms, 36 k-points, spin-polarised): 11 s on 4 vCPUs (Intel Xeon).", "r²SCAN+rVV10 relaxation, 2 runs (10 atoms): 6 s (36 k-points, 5 steps) and 12 s (144 k-points, 2 steps) on 16 vCPUs (Intel Xeon).", "r²SCAN+rVV10 single point with band energies, 2 runs (10 atoms, 36 k-points): 5 s (bands at 87 k-points) and 5 s (bands at 64 k-points) on 16 vCPUs (Intel Xeon).", "r²SCAN+rVV10 single point with band energies (10 atoms, 36 k-points, bands at 15 k-points): 10 s on 4 vCPUs (Intel Xeon).", "Together these used 9.7 vCPU-minutes."]}}